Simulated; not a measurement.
{"material": "amorphous Zr₃₂Ge₅Te₆₃ oxide", "nominal_atomic_percent": {"Ge": 1.67, "O": 66.67, "Te": 21.0, "Zr": 10.67}, "how_its_cells_were_made": "The learned potential PET-MAD-S 1.6 cooled 6 melts of about 100 atoms (starting temperature 3500 to 4100 K) at 77 to 89 K/ps, with its pressure corrected to DFT's, to 45% of their starting temperature, and then to 300 K in a few ps. VASP, in r²SCAN+rVV10 without spin, then relaxed each glass's atoms and volume at 0 K. Springs kept the hot anions from pairing. So fast a quench leaves more disorder than a real glass has, and the composition may really crystallise or unmix.", "cell": "Number 6 of 6. One cell's values scatter about the glass's.", "atoms_in_the_cell": {"Ge": 2, "O": 66, "Te": 21, "Zr": 10}, "structure": {"method": "A learned potential's quench, last relaxed in r²SCAN+rVV10 by our DFT code.", "cubic_cell_side_angstrom": 11.432, "positions_angstrom": {"Ge": [[4.76, 3.64, 4.2], [7.8, 4.17, 3.91]], "O": [[6.47, 10.12, 4.69], [8.49, 0.91, 3.83], [10.45, 2.63, 6.84], [7.6, 4.3, 10.67], [2.49, 6.17, 1.07], [5.66, 9.22, 0.81], [3.31, 3.32, 8.3], [10.03, 11.07, 2.34], [9.8, 8.41, 2.91], [7.76, 5.9, 3.68], [4.09, 8.0, 4.39], [1.55, 0.04, 8.29], [10.82, 7.53, 0.49], [10.75, 11.41, 11.22], [5.41, 2.26, 9.81], [1.08, 10.2, 1.8], [1.22, 5.27, 3.02], [6.36, 3.82, 4.88], [8.03, 3.28, 2.46], [11.13, 0.16, 6.47], [8.52, 9.6, 0.97], [10.15, 1.27, 9.06], [3.7, 5.34, 10.28], [1.52, 2.17, 6.28], [4.36, 4.86, 3.09], [5.32, 7.52, 9.7], [9.34, 10.51, 7.94], [3.75, 3.47, 5.61], [8.88, 7.85, 7.98], [8.01, 7.19, 10.54], [10.09, 5.29, 11.16], [3.25, 2.83, 0.22], [9.47, 5.48, 8.71], [5.76, 5.97, 0.26], [0.98, 6.1, 10.22], [6.93, 7.73, 6.12], [0.98, 3.93, 0.31], [0.32, 4.63, 5.42], [4.87, 2.15, 3.18], [1.38, 7.78, 2.97], [4.39, 7.5, 1.98], [2.37, 11.18, 5.63], [3.54, 9.91, 9.49], [2.3, 5.87, 7.92], [6.77, 10.81, 2.38], [1.23, 2.24, 10.03], [1.21, 9.18, 10.79], [8.94, 3.84, 5.22], [2.67, 6.11, 5.29], [8.96, 9.88, 5.46], [7.32, 8.28, 3.11], [10.02, 9.28, 10.2], [0.03, 7.67, 8.39], [8.06, 1.13, 0.82], [2.45, 8.55, 6.9], [4.83, 9.39, 6.69], [4.46, 0.79, 7.6], [7.99, 3.29, 8.0], [10.28, 5.77, 2.77], [5.12, 0.66, 0.58], [0.13, 9.99, 4.47], [9.75, 6.76, 5.62], [2.44, 1.28, 3.61], [2.44, 0.36, 11.11], [0.86, 3.81, 8.2], [4.15, 10.69, 2.98]], "Te": [[1.51, 1.89, 0.42], [9.43, 11.13, 9.83], [5.18, 2.45, 0.3], [4.09, 6.94, 11.33], [6.74, 9.59, 6.46], [0.91, 0.89, 4.99], [3.87, 7.45, 6.21], [10.47, 9.76, 6.6], [8.6, 7.02, 2.3], [4.13, 0.66, 4.2], [8.38, 6.46, 6.85], [6.62, 6.12, 9.92], [1.66, 9.55, 3.47], [6.93, 10.64, 0.48], [9.22, 1.6, 2.23], [8.67, 2.4, 6.51], [2.84, 9.96, 11.26], [0.0, 6.16, 4.36], [4.96, 2.55, 7.96], [9.28, 4.0, 9.92], [1.76, 7.41, 8.96]], "Zr": [[0.42, 1.73, 8.13], [1.99, 4.3, 6.5], [3.12, 10.62, 7.63], [9.99, 7.21, 9.94], [5.46, 9.05, 2.85], [8.53, 10.15, 3.38], [0.43, 5.77, 1.03], [10.7, 9.61, 0.83], [2.02, 4.29, 9.84], [3.08, 6.37, 3.09]]}}, "density": {"method": "The volume that VASP's r²SCAN+rVV10 gave after the learned potential's quench.", "known_error": "It was 4% from the measured density (root mean square) in 45 oxide glasses and dense films.", "g_per_cm3": 5.33}, "thermal_conductivity": {"method": "Calculated by the harmonic theory of Allen and Feldman, in r²SCAN+rVV10 without spin, by our plane-wave PAW DFT code. That relaxed the cell's atoms again at its volume, to 0.003 eV/Å, and found its force constants by perturbation theory, at 500 eV and Γ. They were interpolated to 4×4×4 wavevectors, with the long-ranged forces of the Born charges. A mode's diffusivity sums its couplings to the others by the heat flux, and we gave that sum's delta function a Gaussian's standard deviation of 1 meV, which is four spacings of the lower half of the modes. The modes have Bose–Einstein statistics, and the structure is frozen at every temperature. Anharmonicity, the long free paths of sound waves, any electrons' heat and a film's interfaces are left out.", "known_error": "It usually reads low, and it failed its check on films. For about 55 bulk oxide glasses at room temperature, it gave a median 0.8 of the measured value, and 0.65 to 1.1 for eight in ten. About a quarter of those were measured as diffusivities, which we multiplied by our own heat capacities. For 19 oxide and nitride films the median was 0.8 too, but that range was 0.5 to 1.6, and it predicted the changes between one laboratory's films no better than assuming none. In–Zn and In–Ga–Zn oxides read 0.45 to 0.75, and no oxide of Hf or Zr could be checked. Other temperatures are nearly unchecked, and the cold values can be much lower still, as Si₃N₄'s was at 100 K.", "at_300_k_w_per_m_k": 0.588, "along_x_y_and_z_at_300_k_w_per_m_k": [0.599, 0.592, 0.574], "by_temperature_w_per_m_k": {"100 K": 0.327, "150 K": 0.43, "200 K": 0.501, "250 K": 0.552, "300 K": 0.588, "400 K": 0.634, "500 K": 0.66, "600 K": 0.676}}, "dielectric_response": {"method": "Perturbation theory in r²SCAN+rVV10 by our DFT code, on a shifted 2×2×2 mesh, with the ions' part from the harmonic modes at Γ. One soft mode can dominate that part in a cell.", "known_error": "These weren't themselves checked against measurements. In 356 oxide cells both constants were a median 2% above those of a method in VASP, whose static constant erred by about 25% against measured oxides. That one was 1.6 to 1.8 times too high for five of nine films with much La or Zr, and only 0.4 to 0.6 of the four highest measured constants, those of Nb₂O₅, SrTa₂O₆, LaLuO₃ and a bismuth borate.", "electronic_dielectric_constant": 4.4, "static_dielectric_constant": 20.6, "mean_born_charges_e": {"Ge": 3.83, "O": -2.22, "Te": 4.11, "Zr": 5.23}}, "run_times": ["r²SCAN+rVV10 relaxation, perturbation theory with a field and Allen–Feldman sums in our DFT code (99 atoms): 657 s on 16 vCPUs (AMD EPYC)."]}